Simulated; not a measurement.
{"formula": "CdO", "space_group": "Fm-3m", "property": "point defect", "of": {"defect": "interstitial O"}, "method": {"name": "r²SCAN supercell at one k-point, searched from several starting structures in PBEsol, corrected for its size, and set against HSE06's band edges, with the energies of the states that are stable or nearly so from a larger supercell of 128 atoms", "program": "VASP 6.6.1, with our DFT code for the band edges and the permittivity, and pydefect 0.10.1 for the correction", "known_error": "This sort of defect wasn't checked systematically, but donors' levels deeper than 0.1 eV were 0.4 eV from measured ones on average, and anion vacancies' 0.6 eV; formation energies were 0.5 eV off for Schottky and Frenkel pairs, nearly all in halides, and a like calculation of neutral oxygen vacancies was 0.8 eV off; those tests had no larger supercell and no host whose gap r²SCAN closes."}, "notes": ["O₂ is taken as no richer than at 1000 K and 1 bar, and all else is at 0 K.", "Only the nearest neighbours are listed, so longer bonds may be left out.", "The remaining notes are on the crystal's structure and ground state.", "The gap of an oxide of Zn, Cd, In or tetravalent Sn in r²SCAN is often half the real one."], "caution": "Some of these results are doubtful; see the notes after them.", "values": {"host_band_gap_eV": 0.9, "stable_charges": [0], "further_charges_may_be_stable": true, "transition_levels": [], "formation_energy_with_fermi_level_at_valence_band_top_eV": {"0": 2.77}, "formation_energy_with_fermi_level_in_mid_gap_eV": 2.77, "growth_for_these_energies": {"favours_the_defect": "most", "chemical_potentials_from_elements_at_0_K_eV": {"O": -1.1}, "in_equilibrium_with": ["O₂ gas at 1000 K and 1 bar"]}, "opposite_growth": {"chemical_potentials_from_elements_at_0_K_eV": {"O": -2.51}, "in_equilibrium_with": ["elemental Cd"], "adds_to_formation_energy_eV": 1.41}}, "structure": {"cell": {"a": 4.706}, "sites": [["Cd", "4a", 0, 0, 0], ["O", "4b", 0.5, 0.5, 0.5]], "relaxed_in": "r²SCAN", "starting_structure": "a measured one from the Crystallography Open Database"}, "ground_state": {"method": "r²SCAN", "program": "our DFT code", "energy_above_hull_meV_per_atom": 0, "magnetic_order": "none"}, "notes_on_the_results": {"notes": ["Charges from 0 to −2 were calculated, in a supercell of 54 atoms whose images lie 10.0 Å apart. There, at one mean-value k-point, away from Γ, VASP relaxed seven defect structures with PBEsol, and then, with r²SCAN, the best at each charge that the defect held. A relaxation stops, often at its first step in the second functional, once it is predicted to gain under 4 meV more in the first or 8 meV in the second, and that gain is counted. One that runs out of steps may have up to 50 meV left. The size correction (after Kumagai and Oba) uses a static permittivity of 17.4. That permittivity may not be converged.", "Aligned by the mean electrostatic potential, HSE06's valence-band top lies 0.71 eV below r²SCAN's, and its conduction-band bottom 0.13 eV above r²SCAN's, whose gap is 0.06 eV with the supercell's settings. Unless it is said below, a deep level stays put while those edges move, so its depth changes by that edge's shift.", "With r²SCAN, VASP also relaxed the states that are stable or nearly so in a larger supercell, of 128 atoms whose images lie 13.3 Å apart, and corrected them likewise. That changed their energies by −0.07 eV at 0. The results include those changes, while the structures and any other state's energy are the first cell's. Counting from the valence-band top, the first cell alone gave no level in the gap.", "The defect is neutral at every Fermi level, with no level in the gap.", "At a charge of 0, it has 1 O at 1.48 Å, and one O atom has moved 0.7 Å away from it.", "From its element at 0 K, whatever else that would form, it costs 1.10 eV less.", "No run was made at a positive charge, since the search stops where PBEsol shows no level of the defect's own for more holes, so such a state isn't ruled out.", "With the Fermi level at the valence-band top, the formation energy is 8.40 eV at a charge of −2. By these runs that charge is never stable, and in a larger cell the defect may not keep it.", "The remaining notes are on the crystal's structure and ground state.", "Learned potentials relaxed some other structures of this formula and put them higher, and DFT didn't calculate them, so one may still be lower."]}, "run_times": {"this_property": ["Our DFT code, r²SCAN single point, 2 runs (2 atoms): 4 s (7×7×7 k-mesh) and 4 s (11×11×11 k-mesh) on 4 vCPUs (AMD EPYC).", "Our DFT code, r²SCAN single point with band energies, 3 runs (2 atoms): from 6 s (10×10×10 k-mesh, bands at 5 k-points) to 7 s (10×10×10 k-mesh, bands at 146 k-points) on 4 vCPUs (Intel Xeon), summing to 19 s.", "Our DFT code, HSE06 single point (2 atoms, 8×8×8 k-mesh): 4 s on 16 vCPUs (AMD EPYC).", "Our DFT code, r²SCAN DFPT Γ-point phonons, permittivity and Born charges with their ground state (2 atoms, 10×10×10 k-mesh, further k-points of its own for the field's response): 27 s on 4 vCPUs (Intel Xeon).", "pydefect, finite-size charge corrections, 4 runs: 2 s each on 4 vCPUs, summing to 8 s.", "Its runs, timed or not, include those on the perfect crystal, and any on an element, but not those behind its hull of competing phases."]}}